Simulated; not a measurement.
{"formula": "CdGeP2", "space_group": "I-42d", "property": "relaxed structure and ground state", "method": {"name": "PBEsol", "program": "VASP 6.6.1", "in_general": "The crystal is relaxed with density functional theory in VASP, a plane-wave PAW code, using PBEsol, a GGA functional, with spin. DFT starts from a learned potential's guess (PET-MAD or PET-OMat) where that lies near the starting structure, and from the starting structure too where the guess goes far. A few collinear magnetic orders are tried wherever a moment survives, and the relaxation keeps the starting symmetry unless such an order lowers it. All this is at 0 K, for perfectly ordered crystals, without zero-point energy, spin–orbit coupling, a Hubbard U or long-range dispersion forces. VASP gives the energies, forces and stresses, and our own optimiser moves the atoms and the cell, with the stress corrected for the finite cutoff."}, "values": {"volume_Å3_per_atom": 22.1, "density_g_per_cm3": 4.64, "formation_energy_eV_per_atom": -0.098, "band_gap_eV": 0.82, "least_direct_gap_eV": 0.82, "magnetic_order": "none"}, "structure": {"cell": {"a": 5.713, "c": 10.836}, "sites": [["Cd", "4a", 0, 0, 0], ["Ge", "4b", 0, 0, 0.5], ["P", "8d", 0.2797, 0.25, 0.125]], "relaxed_in": "PBEsol", "starting_structure": "a measured one from the Crystallography Open Database", "before_relaxation": {"space_group": "I-42d", "cell": {"a": 5.738, "c": 10.765}, "sites": [["Cd", "4a", 0, 0, 0], ["Ge", "4b", 0, 0, 0.5], ["P", "8d", 0.2839, 0.25, 0.125]]}}, "measured": ["Measured at an unlisted temperature: a = 5.738 Å and c = 10.765 Å (Zeitschrift für Kristallographie 155, 319, 1981; COD 8103559). The relaxed volume is 0.2% smaller. In the measured cell, the relaxed fractional coordinates put every atom within 0.03 Å of its measured place."], "notes_on_the_results": {"notes": ["Relaxed CdGeP₂: space group I-42d, 8 atoms in the primitive cell, 22.10 Å³ per atom, 4.64 g/cm³", "Neighbours: Cd has 4 P at 2.54 Å [CdP₄ tetrahedron, angles 107 to 115°]. Ge has 4 P at 2.34 Å [GeP₄ tetrahedron]. P has 2 Ge at 2.34 Å and 2 Cd at 2.54 Å. The shortest Cd–Cd distance is 3.94 Å, Cd–Ge 3.94 Å and Ge–Ge 3.94 Å.", "Formation energy: −0.098 eV per atom, from hcp Cd (space group P6_3/mmc), Ge (space group Fd-3m) and black P (space group Cmce; measured enthalpies start from red P or else from white P, which lies higher).", "Magnetism: no moments survive from a start with parallel spins.", "Band gap (PBEsol): 0.82 eV, direct, at Γ."]}, "run_times": {"this_calculation": ["VASP, PBEsol single point, 3 runs (8 atoms): from 32 s (147 k-points) to 36 s (128 k-points) on 16 vCPUs (AMD EPYC), summing to 1.7 min.", "The learned potential PET-OMat, finite-difference Hessian to precondition DFT's relaxation (8 atoms): 10 s on 4 vCPUs (AMD EPYC).", "VASP, PBEsol relaxation (8 atoms, 75 k-points, 3 steps): 35 s on 16 vCPUs (Intel Xeon).", "VASP, PBEsol single point with band energies (8 atoms, 147 k-points, bands at 93 k-points): 77 s on 16 vCPUs (AMD EPYC).", "Together these used 58 vCPU-minutes."]}}